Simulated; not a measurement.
{"formula": "Rb(UO2)2(C2O4)2(OH)·2H2O", "space_group": "P2_1/m", "property": "refractive index and optical absorption", "method": {"name": "r²SCAN+U by independent particles, moved to HSE06's gap, without excitons, local fields, phonons or spin–orbit coupling", "program": "dft", "known_error": "In our tests on 54 crystals with direct gaps over 1.2 eV, it missed the refractive index measured below the gap by 3% on average, while Abbe numbers were about a quarter too high, and absorption near the edge was often only half the measured."}, "notes": ["The onsets share the error of HSE06's gap.", "The remaining notes are on the crystal's structure and ground state.", "In our tests on UO₂, CeO₂ and CeF₃, the gap in r²SCAN+U was about 1 to 3 eV too narrow (against the measured gaps in Chen and Kaltsoyannis, J. Phys. Chem. C 126, 11426, 2022; Lukens et al., Chemical Science, 2023; and Itoh et al., Journal of Luminescence, 2009).", "With spin–orbit coupling a gap in r²SCAN+U is usually too narrow, so it needn't be nearer the real one than the gap without."], "caution": "Some of these results are doubtful; see the notes after them.", "structure": {"cell": {"a": 5.619, "b": 13.567, "c": 9.714, "beta": 95.76}, "sites": [["Rb", "2e", 0.0986, 0.25, 0.0899], ["U", "4f", 0.2854, 0.5892, 0.2622], ["H", "2e", 0.1172, 0.25, 0.4663], ["H", "2e", 0.363, 0.25, 0.3981], ["H", "2e", 0.4681, 0.25, 0.6231], ["H", "4f", 0.2938, 0.6942, 0.6439], ["C", "4f", 0.0187, 0.5478, 0.5416], ["C", "4f", 0.4549, 0.0514, 0.0173], ["O", "2e", 0.2885, 0.25, 0.4839], ["O", "2e", 0.6093, 0.25, 0.6939], ["O", "2e", 0.644, 0.25, 0.3008], ["O", "4f", 0.0163, 0.6285, 0.166], ["O", "4f", 0.0653, 0.052, 0.3444], ["O", "4f", 0.1325, 0.6153, 0.4878], ["O", "4f", 0.3248, 0.0565, 0.1145], ["O", "4f", 0.4424, 0.05, 0.6468], ["O", "4f", 0.4814, 0.6217, 0.0541]], "relaxed_in": "r²SCAN+U (U = 1 eV on uranium)", "starting_structure": "a calculated one from the Materials Project"}, "values": {"refractive_index_at_long_wavelengths": 1.65, "electronic_permittivity": 2.71, "refractive_index_at_589_nm": 1.67, "refractive_index_at_589_nm_by_polarisation": {"along b": 1.63, "at 41° from a": 1.65, "at 35° from c": 1.73}, "birefringence_at_long_wavelengths": 0.092, "birefringence_at_589_nm": 0.102, "abbe_number": 36, "onset_of_direct_absorption_at_1_per_μm_eV": 4.44, "onset_above_band_gap_eV": 0.01, "onset_of_direct_absorption_at_10_per_μm_eV": 4.63, "direct_absorption_at_589_nm_per_μm": 0, "efficiency_of_an_ideal_solar_cell_0.5_μm_thick_by_direct_absorption_percent": 0.0}, "ground_state": {"method": "r²SCAN+U", "program": "dft", "energy_above_hull_meV_per_atom": 67, "magnetic_order": "none"}, "notes_on_the_results": {"notes": ["Every transition is moved up by 1.52 eV, which makes the least direct gap 4.44 eV, as in HSE06. That is also its band gap, to within 0.02 eV.", "The transition across r²SCAN+U's least direct gap, at Γ, is weak: its Kane energy 2|p|²/m is 0.09 eV, as a mean over polarisations. Several states lie at each end, and the Kane energy is summed over those at one end. The first transition at that point whose mean Kane energy is 1 eV or more lies 2.38 eV higher.", "Some polarisation reaches 1 per μm at 4.44 eV, and at 5.22 eV all of them do, a spread of 0.78 eV. The first polarisation lies at 30° from c and the last at 36° from a, 90° apart.", "Up to 11 eV, the mean ε₂, smoothed by 0.1 eV, has 6 peaks, of which the lowest in energy and the most prominent are 0.78 at 5.0 eV, 1.5 at 6.5 eV, 2.1 at 9.0 eV and 2.6 at 9.9 eV.", "Local fields, which are strong in a molecule or a molecular ion, would lower the index most along its bonds, and can halve the birefringence, though they hardly changed a carbonate's. With an empty 5f shell, the real absorption can begin far under HSE06's gap. UO₃'s begins about 1 eV under it (Wei et al., Chem. Sci. 16, 6744, 2025), and uranyl salts absorb from 2.5 eV (Skrodzki et al., Sci. Rep. 8, 11629, 2018), though our HSE06 gives UO₂F₂ a gap of 5.0 eV. If p, d or f levels of uranium form a band edge, spin–orbit coupling mixes them, which can brighten a weak or forbidden transition, though not one that parity forbids, and can shrink the spread between polarisations. r²SCAN+U misplaces the f levels of uranium, so the transitions from or to them are unreliable.", "Spin–orbit coupling, which is left out, narrows the least direct gap by 0.32 eV, and may move the onsets by as much.", "A uranyl group also absorbs light from about 2.5 eV (Skrodzki et al., 2018, Sci. Rep. 8, 11629), by an excitation within the group, which a band gap leaves out.", "The remaining notes are on the crystal's structure and ground state.", "The crystal's relaxation moved far from the starting structure.", "The ground state's band edges weren't searched for again with spin–orbit coupling, so its gap with that may be too wide."]}, "run_times": {"this_property": ["HSE06 single point with band energies (54 atoms, 20 k-points, bands at 7 k-points): 9.6 min on 32 vCPUs (AMD EPYC).", "r²SCAN+U single point with independent-particle optics, 2 runs (54 atoms, 60 k-points): 79 s (1 k-point for the optics, 132 empty bands) and 27 min (206 empty bands, k·p interpolation between the k-points) on 16 vCPUs (AMD EPYC).", "Together these used 13 vCPU-hours."]}}